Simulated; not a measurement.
{"formula": "SrAuSn2", "space_group": "Cmcm", "property": "shifts of the vibrations at Γ with pressure", "method": {"name": "harmonic modes at Γ, from force constants by perturbation theory in r²SCAN, in cells with 2% less and more volume, with the shape and atoms relaxed", "program": "The DFT code, with our own scripts for the modes and their slopes", "known_error": "In our only test on a metal, Sb, the slope was nearly twice the measured one, while in 14 insulators without moments, half of 62 measured slopes, all under 10 cm⁻¹ per GPa, were met within 0.4."}, "notes": ["A Grüneisen parameter is −d ln ν/d ln V, and a slope is that times the frequency over the bulk modulus, both at zero pressure and 0 K.", "A line whose frequency is imaginary or zero is given no shift.", "Under 50 cm⁻¹ neither a Grüneisen parameter nor a slope counts as a value, since a small error in the forces can change them much.", "In our tests, two codes' Grüneisen parameters differed by up to 0.15 for lines above 170 cm⁻¹, and mostly by up to 0.4 for those from 90 to 150, and none under 90 was compared. For a line near 90 cm⁻¹ that pressure softens fast, they were −5.9 and −4.4.", "A negative frequency is an imaginary one.", "The k-points can move a metal's low modes far: in our tests a denser mesh raised one by half in one metal, and made a large imaginary one real in another.", "Wavevectors q are in the reciprocal axes of the conventional cell.", "The values leave out spin–orbit coupling.", "The remaining notes are on the crystal's structure and ground state.", "r²SCAN puts grey tin, the reference for Sn, about 0.1 eV per atom too far below white tin, the metal (against the real difference in Mehl et al., arXiv:2010.07168). So a metal's formation energy can be about 0.1 eV too high for each Sn atom, as our fit to measured intermetallics also finds, with a wide scatter. That changes its energy above the hull only where elemental Sn is a competing phase."], "caution": "Some of these results are doubtful; see the notes after them.", "structure": {"cell": {"a": 4.701, "b": 20.272, "c": 4.641}, "sites": [["Sr", "4c", 0, 0.1071, 0.25], ["Au", "4c", 0, 0.3286, 0.25], ["Sn", "4c", 0, 0.4605, 0.25], ["Sn", "4c", 0, 0.7505, 0.25]], "relaxed_in": "r²SCAN", "starting_structure": "a calculated one from the Materials Cloud three-dimensional crystals database, as copied in the data set Massive Atomic Diversity"}, "values": {"highest_mode_slope_cm-1_per_GPa": null, "highest_mode_gruneisen_parameter": null, "least_gruneisen_parameter_of_modes_from_50_cm-1": null, "modes": [{"frequency_cm-1": -28, "symmetry": "B1g", "allowed_in": "Raman", "gruneisen_parameter": null, "slope_cm-1_per_GPa": null, "kinetic_energy_and_motion": "Sn 80%"}, {"frequency_cm-1": 23, "symmetry": "B3g", "allowed_in": "Raman", "gruneisen_parameter": null, "slope_cm-1_per_GPa": null, "kinetic_energy_and_motion": "Au 85%"}, {"frequency_cm-1": 23, "symmetry": "B1g", "allowed_in": "Raman", "gruneisen_parameter": null, "slope_cm-1_per_GPa": null, "kinetic_energy_and_motion": "Au 71%, Sn 23%"}, {"frequency_cm-1": 41, "symmetry": "B3u", "allowed_in": "infrared", "gruneisen_parameter": null, "slope_cm-1_per_GPa": null, "kinetic_energy_and_motion": "Sn 62%, Au 27%"}, {"frequency_cm-1": 45, "symmetry": "B1u", "allowed_in": "infrared", "gruneisen_parameter": null, "slope_cm-1_per_GPa": null, "kinetic_energy_and_motion": "Sn 62%, Au 27%"}, {"frequency_cm-1": 79, "symmetry": "Ag", "allowed_in": "Raman", "gruneisen_parameter": null, "slope_cm-1_per_GPa": null, "kinetic_energy_and_motion": "Sr 83%"}, {"frequency_cm-1": 81, "symmetry": "B2u", "allowed_in": "infrared", "gruneisen_parameter": null, "slope_cm-1_per_GPa": null, "kinetic_energy_and_motion": "Sr 70%, Au 22%"}, {"frequency_cm-1": 81, "symmetry": "B3g", "allowed_in": "Raman", "gruneisen_parameter": null, "slope_cm-1_per_GPa": null, "kinetic_energy_and_motion": "Sr 95%"}, {"frequency_cm-1": 88, "symmetry": "Ag", "allowed_in": "Raman", "gruneisen_parameter": null, "slope_cm-1_per_GPa": null, "kinetic_energy_and_motion": "Au 78%"}, {"frequency_cm-1": 93, "symmetry": "B1g", "allowed_in": "Raman", "gruneisen_parameter": null, "slope_cm-1_per_GPa": null, "kinetic_energy_and_motion": "Sr 87%"}, {"frequency_cm-1": 97, "symmetry": "B1u", "allowed_in": "infrared", "gruneisen_parameter": null, "slope_cm-1_per_GPa": null, "kinetic_energy_and_motion": "Sr 72%, Sn 27%"}, {"frequency_cm-1": 99, "symmetry": "Ag", "allowed_in": "Raman", "gruneisen_parameter": null, "slope_cm-1_per_GPa": null, "kinetic_energy_and_motion": "Sn 96%"}, {"frequency_cm-1": 102, "symmetry": "B3u", "allowed_in": "infrared", "gruneisen_parameter": null, "slope_cm-1_per_GPa": null, "kinetic_energy_and_motion": "Sr 71%, Sn 26%"}, {"frequency_cm-1": 104, "symmetry": "B3u", "allowed_in": "infrared", "gruneisen_parameter": null, "slope_cm-1_per_GPa": null, "kinetic_energy_and_motion": "Sn 67%, Au 32%"}, {"frequency_cm-1": 110, "symmetry": "B1u", "allowed_in": "infrared", "gruneisen_parameter": null, "slope_cm-1_per_GPa": null, "kinetic_energy_and_motion": "Sn 66%, Au 33%"}, {"frequency_cm-1": 125, "symmetry": "B2u", "allowed_in": "infrared", "gruneisen_parameter": null, "slope_cm-1_per_GPa": null, "kinetic_energy_and_motion": "Sn 90%"}, {"frequency_cm-1": 139, "symmetry": "B1g", "allowed_in": "Raman", "gruneisen_parameter": null, "slope_cm-1_per_GPa": null, "kinetic_energy_and_motion": "Sn 83%"}, {"frequency_cm-1": 144, "symmetry": "B3g", "allowed_in": "Raman", "gruneisen_parameter": null, "slope_cm-1_per_GPa": null, "kinetic_energy_and_motion": "Sn 84%"}, {"frequency_cm-1": 151, "symmetry": "B2u", "allowed_in": "infrared", "gruneisen_parameter": null, "slope_cm-1_per_GPa": null, "kinetic_energy_and_motion": "Sn 57%, Au 39%"}, {"frequency_cm-1": 179, "symmetry": "B3g", "allowed_in": "Raman", "gruneisen_parameter": null, "slope_cm-1_per_GPa": null, "kinetic_energy_and_motion": "Sn 98%"}, {"frequency_cm-1": 191, "symmetry": "Ag", "allowed_in": "Raman", "gruneisen_parameter": null, "slope_cm-1_per_GPa": null, "kinetic_energy_and_motion": "Sn 90%"}], "bulk_modulus_GPa": 54, "percent_change_of_axes_for_1_percent_of_volume": {"a": 0.58, "b": 0.17, "c": 0.25}}, "ground_state": {"method": "r²SCAN", "program": "dft", "energy_above_hull_meV_per_atom": 10, "magnetic_order": "none"}, "notes_on_the_results": {"notes": ["If it's really a metal, free electrons largely hide the infrared lines.", "An imaginary frequency means that in r²SCAN the crystal would distort along that vibration. Moving the atoms along the vibration at 28i cm⁻¹ would lower the space group to P2_1/m.", "No shift counts as a value, since the structure is unstable as calculated.", "Its harmonic spectrum, by frozen waves, has a mode of 29i cm⁻¹ at q = (0, 1/2, 0), so the crystal may distort at 0 K, and all of this is for the undistorted structure."]}, "run_times": {"this_property": ["r²SCAN relaxation in a fixed cell, 8 runs (8 atoms, 432 k-points): from 14 s (2 steps) to 21 s (4 steps) on 16 vCPUs (AMD EPYC), summing to 2.4 min.", "r²SCAN DFPT Γ-point phonons with their ground state, 3 runs (8 atoms, 432 k-points): 13 to 14 min each on 16 vCPUs (AMD EPYC), summing to 41 min.", "Together these used 12 vCPU-hours."]}}